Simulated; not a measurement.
{"material": "A free film of rutile (P4₂/mnm) TiO2 with (101) faces, 6 layers of cations thick, in a 2×1 cell, at its crystal's own lattice, with 1 × (H2O taken up) on each face of the cell", "series": ["A free film of a compound in the phase rutile (P4₂/mnm) with (101) faces, 6 layers of cations thick, in a 2×1 cell, at its crystal's own lattice, with 1 × (H2O taken up) on each face of the cell. What changes is the compound.", "A free film of rutile (P4₂/mnm) TiO2 with (101) faces, 6 layers of cations thick, in a 2×1 cell, at its crystal's own lattice, with n × (H2O taken up) on each face of the cell. What changes is the number n.", "A free film of rutile (P4₂/mnm) TiO2 with (101) faces, 6 layers of cations thick, in a 2×1 cell, at its crystal's own lattice, with both faces ended alike. What changes is the ending."], "method": "Plane-wave PAW DFT in VASP 6.6.1, with static nuclei and a 600 eV cutoff, on a neutral periodic film of Ti24O50H4 with 14 Å of vacuum and a dipole correction. It was cut from the crystal's r²SCAN+rVV10 structure (indexed on a cell of 4.584, 4.584 and 2.951 Å at 90.0°, 90.0° and 90.0°), with a face of 9.168 × 5.451 Å at 90.0°. Energies are on a 1×2 k-mesh that is shifted off Γ. Levels are on a 2×2 one with Γ, which can miss a band's edge, and so are HSE06's energies, as differences from r²SCAN+rVV10's. One-shot HSE06 is HSE06's energy and levels on r²SCAN+rVV10's orbitals, without self-consistency. There is no vibrational energy, substrate or electrode. The learned potential PET-MAD, with an electrostatic term of ours, relaxed 453 arrangements of a face on 1 cut of the crystal, with the inside held, and then 48 whole films. It also relaxed 3 starts made from the forms that like films take at another thickness or strain, in a smaller cell or in a like compound. With steps from PET-MAD, r²SCAN+rVV10 relaxed 4 structures, and this is the lowest that keeps the phase. The others ended +0.08, +0.15 and +0.16 eV from it. No larger cell was searched, and no other phase unless this film or a like one fell into it. Its cations were cut only as they can be in the face's smallest cell. Every atom was free, with no symmetry. The other functionals' values are single points on that structure and on its crystal's. By our own marks, a film keeps its phase if at most a twentieth of its middle layers' bonds break, as few are new, and as vectors they lie within 0.35 Å of the crystal's on average. A bond that moves by over 1.2 Å counts as broken.", "known_errors": ["r²SCAN+rVV10's adsorption energies of water, with no vibrations, against 10 heats measured on oxides' powders: 39% off on average (our mark is 25%), and 10 are too large in size; the changes between them are 59% off (mark 50%), and 26 of 33 go the right way. This missed our marks.", "r²SCAN+rVV10's adsorption energies of water and ammonia, with no vibrations, against 6 from thermal desorption off single faces of TiO2 and MgO: 24% off on average (our mark is 25%), and 5 are too large in size; the changes between them are 40% off (mark 50%), and 6 of 6 go the right way. This met our marks.", "r²SCAN+rVV10's surface energies with water, against 7 measured on powders: 62% off on average (our mark is 25%), and 0 are too large in size; the changes between them are 92% off (mark 50%), and 13 of 17 go the right way. This missed our marks.", "The crystals' ionisation energies in HSE06, one-shot or self-consistent, against 9 from photoemission on oxides and GaN: 7% off on average (our mark is 10%), and 3 are too large in size; the changes between them are 71% off (mark 50%), and 24 of 27 go the right way. This missed our marks.", "A search with twice the effort, from another seed, found a lower form, by over 0.02 J/m², in 3 of 34 films with an ending or moved ions that keep their phase. The largest gain was 0.09 J/m², or 8% of their mean surface energy.", "The records give the forms so found, but a film with no such start may have missed as much.", "With hydrogen on the faces, the levels depend on which of several nearly tied arrangements is lowest. In 33 of our first 94 watered films with several forms, those within 0.1 eV of each other differed by over 0.5 eV in the vacuum's step, and by up to 1.9 eV, or 30% of an ionisation energy.", "In PBEsol, Quantum ESPRESSO's energies for each area differ from VASP's by 1.1% on average, in 82 of our bare films.", "On average over the 83 of our bare TiO2 films that had both, one-shot HSE06 differs from self-consistent HSE06 by 1.2% in the energy for each area, -0.04 eV (-0.4%) in the ionisation energy and +0.40 eV (+10.1%) in the gap.", "All these functionals put the anatase, brookite and α-PbO₂-type crystals under rutile, but calorimetry has the first two 27 and 7 meV per cation over it (Ranade et al., 2002), so comparisons of TiO2's phases are biased against rutile."], "thickness_at_the_crystal's_density_nm": 1.49, "r²SCAN+rVV10_phase": "Of the 72 bonds that its middle has as cut, it has broken 0, and it has made 0 new. As vectors they lie 0.11 Å from the crystal's. The coordination there is 5.9. So it keeps its phase.", "energies": {"about": "The film's energy over that of its crystal and the gases, for the area of its two faces, so it's their mean. The cell takes up 2 H2O, as free molecules at 0 K.", "surface_energy_J_per_m2": {"r²SCAN+rVV10": 0.957, "r²SCAN": 0.775, "PBEsol": 0.677, "LDA": 0.792, "one-shot HSE06": 0.688, "spread_as_percent_of_the_main_value": 29}, "the_compound's_usual_phase": "rutile (P4₂/mnm)", "the_film's_energy_over_that_phase's_crystal_and_the_gases_meV_per_cation": {"r²SCAN+rVV10": 248.8, "r²SCAN": 201.4, "PBEsol": 175.9, "LDA": 205.9, "one-shot HSE06": 178.7}, "coverage": "2.00 × (H2O taken up) per nm²", "energy_of_the_change_from_the_bare_film_eV": {"for": "each (H2O taken up)", "r²SCAN+rVV10": -1.576, "r²SCAN": -1.448, "PBEsol": -1.409, "LDA": -1.784, "one-shot HSE06": -1.299, "methods_agree_on_the_sign": "yes"}}, "r²SCAN+rVV10_stress": {"about": "The film's stress beyond its crystal's, as the mean of its two faces. It's positive where a face would shrink, and x is along the cell's first axis.", "surface_stress_N_per_m": {"xx": 0.12, "yy": 0.33, "xy": -0.62}}, "levels_eV": {"the_top's_vacuum_over_the_bottom's": {"r²SCAN+rVV10": -0.01, "r²SCAN": -0.01, "PBEsol": 0.0, "LDA": 0.0}, "about_the_edges": "Against the vacuum beside each face. The film's own edges are its last filled and first empty levels, wherever in the film they lie. The crystal's edges are those of the bulk, placed by the mean potential at the middle layers' cations, so they leave out surface states and confinement.", "the_film's_own_edges": {"r²SCAN+rVV10": {"top": {"ionisation_energy": 6.53, "electron_affinity": 4.08}, "bottom": {"ionisation_energy": 6.54, "electron_affinity": 4.09}, "gap": 2.45}, "one-shot HSE06": {"top": {"ionisation_energy": 7.23, "electron_affinity": 3.18}, "bottom": {"ionisation_energy": 7.23, "electron_affinity": 3.19}, "gap": 4.04}}, "the_crystal's_edges": {"r²SCAN+rVV10": {"top": {"ionisation_energy": 6.43, "electron_affinity": 4.22}, "bottom": {"ionisation_energy": 6.43, "electron_affinity": 4.23}, "gap": 2.2}, "one-shot HSE06": {"top": {"ionisation_energy": 7.11, "electron_affinity": 3.31}, "bottom": {"ionisation_energy": 7.12, "electron_affinity": 3.31}, "gap": 3.81}}, "change_in_the_crystal's_ionisation_energy_from_the_bare_film_as_the_faces'_mean": {"r²SCAN+rVV10": -0.46, "one-shot HSE06": -0.47, "methods_agree_on_the_sign": "yes"}}, "r²SCAN+rVV10_structure": {"about": "Coordinations are Hoppe's effective ones, with their weighted bond lengths. An anion's charge is Bader's, with its hydrogens'. A face's anions are those down to 1.2 Å under its outer layer of cations.", "space_group_within_0.05_A": "P-1", "its_cut_leaves_two_like_faces": true, "the_crystal": {"coordination": 6.0, "bond_A": 1.954, "bader_charge_e": 2.37, "anions": ["8 O on 3 cations at 1.95 Å, -1.18 e"]}, "layers_of_cations_from_the_top": {"coordination": [4.5, 5.7, 5.9, 5.9, 5.7, 4.5], "bond_A": [1.888, 1.94, 1.951, 1.951, 1.94, 1.888], "bader_charge_e": [2.3, 2.35, 2.36, 2.36, 2.35, 2.3]}, "spacings_between_them_A": [2.393, 2.55, 2.433, 2.55, 2.393], "their_changes_from_the_crystal's_percent": [-3.5, 2.8, -1.9, 2.8, -3.5], "each_face's_anions_and_any_foreign_ones_inside": {"top": ["3 O on 2 cations at 1.83 Å, -1.09 e", "4 O on 3 cations at 2.00 Å, -1.20 e", "1 OH on 1 cation at 1.88 Å, -0.59 e", "1 OH on 2 cations at 2.01 Å, -0.62 e"], "bottom": ["3 O on 2 cations at 1.83 Å, -1.09 e", "4 O on 3 cations at 2.00 Å, -1.20 e", "1 OH on 1 cation at 1.88 Å, -0.59 e", "1 OH on 2 cations at 2.01 Å, -0.62 e"]}, "cell_A": [[9.168, 0.0, 0.0], [0.0, 5.451, 0.0], [0.0, 0.0, 31.4]], "fractional_positions": {"H": "0.8436 0.5050 0.7773; 0.0195 0.3134 0.7376; 0.4802 0.0878 0.2625; 0.6569 0.8981 0.2227", "O": "0.8600 0.4130 0.7517; 0.0994 0.2184 0.7234; 0.6338 0.7222 0.7219; 0.1449 0.7079 0.7200; 0.5887 0.2231 0.7196; 0.3366 0.1417 0.6757; 0.8502 0.1449 0.6753; 0.8995 0.6606 0.6738; 0.3992 0.6451 0.6737; 0.6552 0.4329 0.6428; 0.5959 0.9343 0.6419; 0.1475 0.4243 0.6411; 0.0993 0.9198 0.6408; 0.4045 0.3522 0.5954; 0.8441 0.8575 0.5948; 0.9012 0.3517 0.5942; 0.3483 0.8520 0.5942; 0.1538 0.1337 0.5642; 0.5965 0.6337 0.5639; 0.0942 0.6354 0.5636; 0.6513 0.1353 0.5633; 0.3469 0.5628 0.5159; 0.9032 0.0614 0.5159; 0.8476 0.5611 0.5156; 0.4011 0.0645 0.5154; 0.0988 0.3369 0.4846; 0.6523 0.8404 0.4845; 0.5967 0.3400 0.4842; 0.1530 0.8386 0.4841; 0.8486 0.2659 0.4368; 0.4057 0.7659 0.4365; 0.9036 0.7675 0.4362; 0.3460 0.2676 0.4359; 0.1517 0.5494 0.4059; 0.5987 0.0497 0.4059; 0.6558 0.5438 0.4053; 0.0954 0.0492 0.4047; 0.4007 0.4815 0.3592; 0.3524 0.9771 0.3590; 0.9040 0.4671 0.3582; 0.8447 0.9684 0.3573; 0.1007 0.7563 0.3264; 0.6005 0.7407 0.3262; 0.6497 0.2565 0.3248; 0.1633 0.2597 0.3244; 0.9114 0.1781 0.2805; 0.3550 0.6936 0.2801; 0.8661 0.6789 0.2782; 0.4004 0.1833 0.2766; 0.6399 0.9884 0.2485", "Ti": "0.7307 0.4544 0.7055; 0.5156 0.9557 0.6946; 0.0236 0.9281 0.6932; 0.2352 0.4548 0.6915; 0.7612 0.1478 0.6236; 0.5024 0.6231 0.6200; 0.9780 0.6362 0.6185; 0.2629 0.1282 0.6178; 0.2432 0.8453 0.5393; 0.7412 0.8602 0.5390; 0.5083 0.3498 0.5387; 0.0070 0.3540 0.5382; 0.4930 0.0469 0.4619; 0.9918 0.0510 0.4615; 0.7587 0.5407 0.4611; 0.2568 0.5556 0.4608; 0.2370 0.2733 0.3822; 0.5219 0.7652 0.3816; 0.9976 0.7782 0.3801; 0.7387 0.2535 0.3765; 0.2647 0.9467 0.3086; 0.4764 0.4733 0.3068; 0.9842 0.4456 0.3055; 0.7693 0.9469 0.2946"}}, "run_times": ["a crystal's r²SCAN+rVV10 relaxation in VASP, with steps from PET-MAD (6 atoms): 218 s on 8 vCPUs (AMD EPYC).", "a search of the faces with the learned potential PET-MAD, 5 runs (36 to 78 atoms): 163 to 365 s each on 16 vCPUs (AMD EPYC, Intel Xeon).", "a film's r²SCAN+rVV10 relaxation in VASP, with steps from PET-MAD, 9 runs (36 to 78 atoms): 621 to 2,175 s each on 16 vCPUs (AMD EPYC, Intel Xeon).", "relaxations with the learned potential PET-MAD, 3 runs (36 to 78 atoms): 23 to 47 s each on 8 vCPUs (AMD EPYC, Intel Xeon).", "a film's single points in VASP, in r²SCAN+rVV10, r²SCAN, PBEsol and the LDA, with Bader's charges by critic2, 2 runs (36 to 78 atoms): 928 to 2,527 s each on 16 vCPUs (AMD EPYC).", "a film's one-shot HSE06 single point in VASP, after one in r²SCAN+rVV10 (78 atoms): 1,937 s on 32 vCPUs (AMD EPYC).", "a crystal's single points in VASP, in r²SCAN+rVV10, r²SCAN, PBEsol and the LDA, with Bader's charges by critic2, 3 runs (6 to 12 atoms): 161 to 269 s each on 8 vCPUs (AMD EPYC).", "a crystal's one-shot HSE06 single point in VASP, after one in r²SCAN+rVV10, 3 runs (6 to 12 atoms): 209 to 368 s each on 8 vCPUs (AMD EPYC).", "a film's one-shot HSE06 single point in VASP, after one in r²SCAN+rVV10 (36 atoms): 725 s on 16 vCPUs (AMD EPYC).", "a film's HSE06 single point in VASP, after one in r²SCAN+rVV10 (36 atoms): 5,758 s on 32 vCPUs (Intel Xeon).", "a crystal's HSE06 single point in VASP, after one in r²SCAN+rVV10 (6 atoms): 2,402 s on 16 vCPUs (AMD EPYC).", "a molecule's r²SCAN+rVV10 relaxation in VASP, and its single points in the other functionals (3 atoms): 457 s on 16 vCPUs (AMD EPYC)."]}